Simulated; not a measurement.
{"formula": "Gd3Y13O24", "space_group": "P1", "property": "relaxed structure and formation energy", "method": {"name": "r²SCAN", "program": "dft", "known_error": "On oxides and halides in our tests, it missed measured formation enthalpies by 0.07 eV per atom and volumes by 1% on average. Its competing phases and elements may have used any of our builds. Put on one zero, their energies agreed within 0.13 meV per atom in nine of ten, but about one magnetic run in fifty ended in another state."}, "notes": ["A learned potential took the relaxation's first steps, and DFT finished it. No distortion of lower symmetry was looked for, except any that an order of spins or orbitals brings, so the crystal may be unstable against one.", "The hull is built from a list of measured and predicted phases of these elements, in the same method. Most of those were relaxed by a learned potential and then loosely by DFT, which in a few left the potential's cell as it was.", "In our tests the cohesive energies of 22 transition metals missed by 0.4 eV per atom on average, and a compound carries its elements' errors in proportion.", "A label such as Gd1 counts that element's sites, in the structure's order.", "The formation energy is relative to ferromagnetic hcp Gd, hcp Y (ferromagnetic in r²SCAN, unlike the real metal; the moments lower that metal by about 40 meV per Y atom) and O₂ molecules.", "The relaxed crystal is itself among the listed phases, one from the Materials Project.", "The gap in r²SCAN is typically 20 to 30% too narrow, by our tests.", "r²SCAN can choose the wrong magnetic order, or give one to a crystal that really has none."], "caution": "Some of these results are doubtful; see the notes after them.", "structure": {"cell": {"a": 9.208, "b": 9.224, "c": 9.224, "alpha": 109.5, "beta": 109.43, "gamma": 109.44}, "sites": [["Gd", "1a", 0, 0, 0], ["Gd", "1a", 0.0318, 0.2173, 0.7483], ["Gd", "1a", 0.8128, 0.5308, 0.781], ["Y", "1a", 0.0321, 0.7165, 0.2502], ["Y", "1a", 0.0654, 0.5007, 0.5638], ["Y", "1a", 0.2506, 0.4686, 0.2832], ["Y", "1a", 0.2818, 0.2492, 0.5306], ["Y", "1a", 0.283, 0.7504, 0.032], ["Y", "1a", 0.3153, 0.0322, 0.7806], ["Y", "1a", 0.4981, 0.998, 0.4976], ["Y", "1a", 0.5309, 0.7827, 0.8137], ["Y", "1a", 0.532, 0.2816, 0.3131], ["Y", "1a", 0.564, 0.4995, 0.0642], ["Y", "1a", 0.7483, 0.966, 0.2804], ["Y", "1a", 0.7813, 0.25, 0.0333], ["Y", "1a", 0.781, 0.7483, 0.5294], ["O", "1a", 0.0104, 0.218, 0.4856], ["O", "1a", 0.0111, 0.4893, 0.303], ["O", "1a", 0.0216, 0.2639, 0.0031], ["O", "1a", 0.0462, 0.4827, 0.8028], ["O", "1a", 0.0523, 0.9752, 0.7678], ["O", "1a", 0.0555, 0.7918, 0.046], ["O", "1a", 0.239, 0.9784, 0.4994], ["O", "1a", 0.2533, 0.2109, 0.2636], ["O", "1a", 0.2722, 0.7823, 0.7928], ["O", "1a", 0.2931, 0.7178, 0.2705], ["O", "1a", 0.316, 0.2917, 0.8008], ["O", "1a", 0.3244, 0.5205, 0.5638], ["O", "1a", 0.51, 0.7068, 0.0203], ["O", "1a", 0.5111, 0.5209, 0.2916], ["O", "1a", 0.5206, 0.0198, 0.2592], ["O", "1a", 0.5413, 0.2381, 0.0624], ["O", "1a", 0.5499, 0.2773, 0.5705], ["O", "1a", 0.5543, 0.0116, 0.7608], ["O", "1a", 0.7369, 0.7383, 0.7567], ["O", "1a", 0.7476, 0.9854, 0.5387], ["O", "1a", 0.7709, 0.4772, 0.9921], ["O", "1a", 0.7889, 0.0208, 0.0728], ["O", "1a", 0.8126, 0.5091, 0.5171], ["O", "1a", 0.8237, 0.7601, 0.3023]], "relaxed_in": "r²SCAN", "before_relaxation": {"source": "a calculated one from the Materials Project", "space_group": "P1", "cell": {"a": 9.208, "b": 9.223, "c": 9.223, "alpha": 109.5, "beta": 109.44, "gamma": 109.44}, "sites": [["Gd", "1a", 0, 0, 0], ["Gd", "1a", 0.0319, 0.2175, 0.7484], ["Gd", "1a", 0.8128, 0.5309, 0.7808], ["Y", "1a", 0.0321, 0.7166, 0.25], ["Y", "1a", 0.0652, 0.5006, 0.5634], ["Y", "1a", 0.2505, 0.4686, 0.283], ["Y", "1a", 0.2818, 0.2494, 0.5307], ["Y", "1a", 0.283, 0.7503, 0.0318], ["Y", "1a", 0.3153, 0.0321, 0.7805], ["Y", "1a", 0.4979, 0.9981, 0.4974], ["Y", "1a", 0.5308, 0.7825, 0.8135], ["Y", "1a", 0.532, 0.2817, 0.3129], ["Y", "1a", 0.5642, 0.4997, 0.0642], ["Y", "1a", 0.7483, 0.9663, 0.2804], ["Y", "1a", 0.7812, 0.2499, 0.0328], ["Y", "1a", 0.7809, 0.7485, 0.5293], ["O", "1a", 0.0104, 0.218, 0.4855], ["O", "1a", 0.0108, 0.4891, 0.3026], ["O", "1a", 0.0215, 0.2637, 0.003], ["O", "1a", 0.0462, 0.4826, 0.8027], ["O", "1a", 0.0524, 0.9752, 0.7676], ["O", "1a", 0.0557, 0.7917, 0.0456], ["O", "1a", 0.2389, 0.9784, 0.4992], ["O", "1a", 0.2534, 0.2109, 0.2636], ["O", "1a", 0.2719, 0.7821, 0.7925], ["O", "1a", 0.2929, 0.7177, 0.2703], ["O", "1a", 0.3164, 0.2919, 0.801], ["O", "1a", 0.3243, 0.5206, 0.5636], ["O", "1a", 0.5101, 0.7068, 0.0202], ["O", "1a", 0.511, 0.5211, 0.2916], ["O", "1a", 0.5206, 0.02, 0.259], ["O", "1a", 0.5415, 0.2382, 0.0624], ["O", "1a", 0.5498, 0.2775, 0.5704], ["O", "1a", 0.554, 0.0114, 0.7604], ["O", "1a", 0.7366, 0.7385, 0.7565], ["O", "1a", 0.7474, 0.9855, 0.5388], ["O", "1a", 0.7709, 0.4773, 0.9919], ["O", "1a", 0.7889, 0.021, 0.0729], ["O", "1a", 0.8127, 0.5095, 0.517], ["O", "1a", 0.8239, 0.7604, 0.3024]]}}, "values": {"formation_energy_eV_per_atom": -3.843, "energy_above_hull_meV_per_atom": 1, "cohesive_energy_eV_per_atom": 7.19, "band_gap_eV": 4.41, "gap_is_direct": false, "least_direct_gap_eV": 4.46, "density_g_per_cm3": 5.54, "volume_Å3_per_atom": 15.08, "magnetic_order": "ferrimagnetic", "kind_of_order_is_decided_in_this_method": false, "net_moment_μB_per_formula_unit": 7.0, "dimensions_of_bonding": 3, "is_polar": true, "nearest_neighbours_Å": {"Y–O": 2.25, "Gd–O": 2.27}, "neighbours": {"Gd1, Gd2 and Gd3": "6 O at 2.27 to 2.37 Å", "Y1, Y2, Y3, Y4, Y5, Y6, Y7, Y8, Y9, Y10, Y11, Y12 and Y13": "6 O at 2.25 to 2.34 Å", "O1, O8, O11, O17, O20, O21, O22 and O23": "3 Y at 2.25 to 2.34 Å and 1 Gd at 2.27 to 2.37 Å", "O2, O7, O9, O10, O12, O13, O14, O15, O16, O18 and O24": "4 Y at 2.25 to 2.34 Å", "O3, O4, O5, O6 and O19": "2 Y at 2.25 to 2.32 Å and 2 Gd at 2.28 to 2.37 Å"}, "shortest_distances_of_other_pairs_Å": {"Y–Y": 3.51, "Gd–Y": 3.53, "Gd–Gd": 3.56}, "lowest_mixture_of_other_formulas": [{"formula": "Y2O3", "space_group": "Ia-3", "share_of_atoms": 0.812, "formation_energy_eV_per_atom": -3.871, "structure_is_from": "the Materials Project"}, {"formula": "Gd2O3", "space_group": "Ia-3", "share_of_atoms": 0.188, "formation_energy_eV_per_atom": -3.722, "structure_is_from": "the Materials Project"}], "energy_above_that_mixture_meV_per_atom": 1}, "notes_on_the_results": {"notes": ["Through its 6 O, Gd1 shares edges with 2 Gd and 4 Y, and corners with 6 Y. Through their 6 O, Gd2 and Gd3 each share edges with 1 Gd and 5 Y, and corners with 1 Gd (Gd–O–Gd 124°) and 5 Y. Through its 6 O, each Y shares edges with 0 to 3 Gd and 3 to 6 Y, and corners with 0 to 2 Gd and 4 to 6 Y (Y–O–Y 123 to 126°).", "Another structure of this formula, one from the Materials Project in space group C2, is level with the crystal, and has nearly the same volume.", "The magnetic order is undecided, since the lowest states are too close to rank with confidence.", "The band gap runs from the top of the valence bands at a point near k = (0.22, −0.19, 0.2) in the majority spin to the bottom of the conduction bands at Γ in the other. At their nearest, the two edges' k-points lie 0.24 Å⁻¹ apart. The least direct gap within one spin lies at Γ. Here k is in the reciprocal axes of the conventional cell."]}, "run_times": {"relaxation_and_ground_state": ["The learned potential PET-OMat, first guess at the structure, which DFT may not use (40 atoms): 11 s on 4 vCPUs (AMD EPYC).", "r²SCAN single point, 43 runs (spin-polarised): from 32 s (40 atoms, 3×3×3 k-mesh, light settings) to 3.5 min (80 atoms, 32 k-points) on 16 vCPUs, summing to 59 min.", "r²SCAN single point (40 atoms, 4×4×4 k-mesh, spin-polarised): 6 s on one H100 GPU.", "r²SCAN relaxation (40 atoms, 3×3×3 k-mesh, spin-polarised, 6 steps): 1.9 min on 16 vCPUs (Intel Xeon).", "r²SCAN single point with band energies, 3 runs (40 atoms, 4×4×4 k-mesh, spin-polarised): from 2.1 min (bands at 15 k-points) to 3.8 min (bands at 82 k-points) on 16 vCPUs, summing to 8.6 min.", "Together these used 19 vCPU-hours and 6 s of an H100."]}}